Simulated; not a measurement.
{"formula": "SrIr2Sb2", "space_group": "P2_1/m", "property": "optical response and colour of a metal", "method": {"name": "r²SCAN", "program": "dft", "known_error": "In our tests on 21 metals, its reflectance near 633 nm missed the measured one by 4 percentage points in the median, but by 19 to 28 in copper, TiN and AuAl₂, and in an earlier test by 38 in VN."}, "notes": ["The spectrum is that of independent particles, without local fields or spin–orbit coupling. The free electrons' damping isn't calculated, but taken as 0.1 eV. The transitions between bands are smeared by 0.1 eV, and their lifetimes, which would smooth peaks and dips, are left out.", "A reflectance is a flat surface's at normal incidence, and the colour is that of its mirror reflection in daylight. They and ε are means over polarisations. The film is free-standing and has that mean ε, and the sunlight is AM1.5G. The sphere is far smaller than the wavelength, and a value for a range is a mean over photon energy.", "The lowest plasmon is taken as the first energy at which ε₁ rises through zero with an ε₂ under 2, or under 5 if that zero is sharp. The strongest peak of energy loss can lie far higher. Over 8 eV ε₁ often grazes zero, so the plasmon can be many eV wide, and another zero could have counted. Its energy hasn't been tested against measurement."], "values": {"unscreened_plasma_energy_of_free_electrons_eV": 3.71, "least_unscreened_plasma_energy_over_polarisations_eV": 2.37, "polarisation_of_plasmon_and_onset": "in the direction in which the crystal conducts best", "lowest_plasmon_eV": 16.34, "interband_onset_eV": null, "reflectance_percent": {"450 nm": 42, "550 nm": 50, "633 nm": 56, "650 nm": 57}, "permittivity_at_633_nm": {"ε1": -4.4, "ε2": 14}, "interband_ε2": {"0.5 eV": 54, "0.75 eV": 39, "1 eV": 34, "1.25 eV": 27, "1.5 eV": 21, "2 eV": 13, "3 eV": 6.9, "5 eV": 7.7}, "plasmonic_quality_−ε1/ε2_at_633_nm": 0.32, "colour_CIELAB": {"L*": 76, "a*": 1, "b*": 9, "C*": 9}, "sunlight_absorbed_by_an_opaque_piece_percent": 43, "daylight_through_a_10_nm_film_percent": 35, "width_of_hyperbolic_range_eV": 0.0, "absorption_of_a_small_sphere_in_water_um2_per_um3": {"400 to 700 nm": 25, "700 to 1350 nm": 5.9}, "mean_interband_ε2_from_800_to_2500_nm": 33}, "structure": {"cell": {"a": 4.7, "b": 4.602, "c": 10.313, "beta": 92.07}, "sites": [["Sr", "2e", 0.2399, 0.25, 0.2492], ["Ir", "2e", 0.2621, 0.25, 0.6218], ["Ir", "2e", 0.8101, 0.25, 0.0043], ["Sb", "2e", 0.2929, 0.25, 0.8775], ["Sb", "2e", 0.7525, 0.25, 0.5026]], "relaxed_in": "r²SCAN", "starting_structure": "a calculated one from the Open Quantum Materials Database"}, "ground_state": {"method": "r²SCAN", "program": "dft", "energy_above_hull_meV_per_atom": 26, "magnetic_order": "none"}, "notes_on_the_results": {"notes": ["The free electrons' plasma energy is 3.71 eV (4.6 along b, 3.8 at 5° from a and 2.4 nearly perpendicular to the ab plane). The plasmon is given for light polarised in the direction in which the crystal conducts best. That polarisation's ε₁ first rises through zero at 2.84 eV, but with an ε₂ of 6.8 that is too damped to count as a plasmon. The lowest zero that is sharp, or has little loss, is the plasmon at 16.34 eV.", "Up to 8 eV, the mean ε₂ of the transitions between bands has a local peak of 9.0 at 6.1 eV. For light polarised in the direction in which the crystal conducts best, the ε₂ of the transitions between bands is already over 1 at 0.3 eV, the lowest energy that is looked at, so no onset is given. A clear window, in which it stays under 1 just above the plasmon, is looked for only where the plasmon lies under 5 eV.", "At 633 nm, depending on the polarisation, the reflectance runs from 53 to 59%, a contrast of 7 points by the unrounded values.", "The absorption of a small sphere of it in water has no strong, clear peak between 0.5 and 5 eV. The sphere's plasmon needs ε₁ near −3.5 and a small ε₂.", "From 6.12 eV to 7.96 eV, ε₁ is negative for one polarisation and positive for another, and that is the widest of several such stretches. But to count as hyperbolic it has to be larger in size than ε₂ in both, and no such range is 0.05 eV wide. Within that stretch it comes nearest at 7.47 eV, where ε is −1.3 + 6.9i along b and 1.2 + 6.3i along c."]}, "run_times": {"this_property": ["r²SCAN single point with independent-particle optics (10 atoms, 288 k-points, 144-point k-mesh for the optics, 170 bands, k·p interpolation between the k-points): 68 s on 16 vCPUs (AMD EPYC)."]}}